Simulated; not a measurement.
{"formula": "Cs2AcPuS4", "space_group": "P2/m", "property": "magnetic ground state among collinear orders", "method": {"name": "r²SCAN+rVV10", "program": "dft", "known_error": "On compounds of Ce, Yb and the actinides in our tests, it told rightly whether a magnet has a net moment or is an antiferromagnet in 29 of 41, and gave moments to 30 of 43 that have no magnetic order."}, "notes": ["The moments are spins alone, and a site's is that within a sphere whose radius is about 0.4 of its atom's shortest bond.", "A label such as S2 counts that element's sites, in the structure's order.", "The values with spin–orbit coupling rest on a further run, with no atom moved and the spins started along c. All the others leave it out. A small change in an actinide's spin doesn't show that the coupling matters little.", "A partly filled 5f shell has several states in r²SCAN, and a calculation can end in one that is up to 0.1 eV per atom above the lowest, with another gap and another ranking of the magnetic orders.", "The moments on plutonium are the spins alone, without the orbital moment, which opposes the spin and is usually as large or larger. The real moments on plutonium, and their order, may be quite different, or they may vanish. With five 5f electrons plutonium's real moment is about 1 μB at most, and with six it is zero, so a larger spin here doesn't mean a larger real moment.", "r²SCAN puts the filled 5f levels of plutonium too high and the empty ones too low, so the real gap may be much wider than r²SCAN's.", "With spin–orbit coupling a gap in r²SCAN+rVV10 is usually too narrow, so it needn't be nearer the real one than the gap without."], "caution": "Some of these results are doubtful; see the notes after them.", "values": {"magnetic_order": "ferromagnetic", "kind_of_order_is_decided_in_this_method": false, "net_moment_μB_per_formula_unit": 5.0, "magnetisation_T": 0.22, "site_moments_μB": {"Pu": 4.77, "S2": -0.04}, "with_spin_orbit": {"sizes_of_spin_moments_μB": {"Pu": 4.59}, "net_spin_moment_μB_per_formula_unit": 4.85}, "without_it_on_the_same_k_points": {"sizes_of_spin_moments_μB": {"Pu": 4.77}, "net_spin_moment_μB_per_formula_unit": 5.0}, "list_of_orders": [{"order": "spins opposed in none of the Pu–Pu pairs at 4.33 Å, none at 7.46 Å and all at 8.41 Å", "energy_meV_per_magnetic_atom": -0.5}, {"order": "spins opposed in all of the Pu–Pu pairs at 4.33 Å, none at 7.46 Å and all at 8.41 Å", "energy_meV_per_magnetic_atom": -0.4}, {"order": "spins opposed in all of the Pu–Pu pairs at 4.33 Å, all at 7.46 Å and all at 8.41 Å", "energy_meV_per_magnetic_atom": 0.0}, {"order": "spins opposed in all of the Pu–Pu pairs at 4.33 Å, none at 7.46 Å and none at 8.41 Å", "energy_meV_per_magnetic_atom": 0.0}, {"order": "parallel spins", "energy_meV_per_magnetic_atom": 0}]}, "structure": {"cell": {"a": 7.462, "b": 4.332, "c": 8.408, "beta": 107.23}, "sites": [["Cs", "1a", 0, 0, 0], ["Cs", "1e", 0.5, 0.5, 0], ["Ac", "1f", 0, 0.5, 0.5], ["Pu", "1g", 0.5, 0, 0.5], ["S", "2m", 0.2441, 0, 0.6926], ["S", "2n", 0.2852, 0.5, 0.3143]], "relaxed_in": "r²SCAN+rVV10", "starting_structure": "a calculated one from the Alexandria database"}, "ground_state": {"method": "r²SCAN+rVV10", "program": "dft", "energy_above_hull_meV_per_atom": 14}, "notes_on_the_results": {"notes": ["By their coarse meshes of k-points, the list's energies can be several meV off.", "The lowest orders that were compared lie within 1 meV per magnetic atom of each other, so in this method the crystal would order only below about 10 K, if at all, unless other pairs of spins couple more strongly.", "The magnetic order is undecided, since the lowest states are too close to rank with confidence. One of them has opposed spins and no net moment, and the values are for another.", "This is the lowest state found from eight collinear starts. The list's distances and energies, per Pu, are from rougher runs with fewer k-points, on the structure relaxed from parallel spins. With the full k-points, and relaxed only where that promised a gain, the best other state lies within 0.1 meV per Pu of it. In the rougher runs, an opposed order at −0.4 meV per Pu has a gap in r²SCAN+rVV10 that is 0.29 eV wider than parallel spins'. The list leaves out further states, from 0.0 up."]}}